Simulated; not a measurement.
{"formula": "LiAlO2", "space_group": "P4_12_12", "property": "band gap under pressure", "method": {"name": "r²SCAN, from cells of slightly less and more volume with the shape and atoms relaxed, at 0 K", "program": "dft", "known_error": "In our tests of r²SCAN on nine mostly stiff crystals without moments, the gap's dE/d ln V was on average 1.0 eV from the measured one and its dE/dP 7 meV per GPa, though a soft crystal's error per GPa can be many times that."}, "notes": ["The remaining notes are on the crystal's structure and ground state.", "A real form can lie above another if it is made at high pressure or temperature. DFT can also misrank two forms, as r²SCAN puts rutile above anatase, and hcp Co above bcc.", "The gap in r²SCAN is typically 20 to 30% too narrow, by our tests."], "values": {"gap_slope_with_pressure_meV_per_GPa": 55.7, "gap_slope_with_log_volume_eV": -5.61, "least_direct_gap_slope_with_log_volume_eV": -5.61, "hydrostatic_bulk_modulus_GPa": 101}, "structure": {"cell": {"a": 5.161, "c": 6.244}, "sites": [["Li", "4a", 0.1864, 0.1864, 0], ["Al", "4a", 0.8245, 0.8245, 0], ["O", "8b", 0.1646, 0.792, 0.9786]], "relaxed_in": "r²SCAN", "starting_structure": "a measured one from the Crystallography Open Database"}, "ground_state": {"method": "r²SCAN", "program": "dft", "energy_above_hull_meV_per_atom": 11, "band_gap_eV": 5.5, "magnetic_order": "none"}, "notes_on_the_results": {"notes": ["With 2% less and more volume (steps of 0.02 in ln V), and the shape and atoms relaxed, the pressure changes by +2.09 and −1.93 GPa, which is a bulk modulus of 101 GPa. Each 1% of volume changes a by 0.37% and c by 0.26%.", "The r²SCAN gap changes by +112 meV when squeezed and by −112 meV when stretched, so dE/d ln V is −5.61 eV and dE/dP is 55.7 meV per GPa.", "The gap stays direct, so the least direct gap has nearly the same slope.", "The remaining notes are on the crystal's structure and ground state.", "The crystal lies 11 meV per atom above another structure of this formula, a measured one (COD 9009880) in space group R-3m."]}, "run_times": {"this_property": ["r²SCAN relaxation in a fixed cell, 5 runs (16 atoms, 216 k-points): from 7 s (1 step) to 17 s (4 steps) on 16 vCPUs, summing to 59 s.", "r²SCAN single point with band energies, 3 runs (16 atoms): from 15 s (54 k-points, bands at 29 k-points) to 17 s (64 k-points, bands at 33 k-points) on 4 vCPUs (Intel Xeon), summing to 48 s.", "Together these used 19 vCPU-minutes."]}}